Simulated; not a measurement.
{"material": "amorphous SiO₂/largely crystalline HfO₂ with an oxide layer of 50% Ra and 50% Zr, at 10.9×10¹⁴ cations/cm²", "family": "thinner and thicker dipole layers between amorphous silica and largely crystalline hafnia", "design": {"dopant": "Ra", "codopant": "Zr", "share": 50, "cations": 12}, "added_cations_1e14_per_cm2": {"Ra": 5.44, "Zr": 5.44}, "method": "Learned potentials made this structure. NEP89 quenched the two films, and PET-MAD relaxed them, and then, with every mass set to 25 u, melted the middle of the stack at 5000 K, held it at 3200 K for 4.5 ps, cooled it to 1400 K in 9 ps and then to 100 K, and relaxed it. r²SCAN at 500 eV (PAW, Γ point, dipole correction) then relaxed it for up to 12 steps, towards 0.12 eV/Å. Atoms tagged 0 stayed where the potentials put them, and those tagged 2 moved as one body. The undoped stacks' and crystalline oxides' values were calculated beforehand in the DFT code, with the same PAW files. A threshold shift is the vacuum step of a blank, which is the same stack with a layer of HfO₂, less this stack's. The blank's layer has as many cations as this one. What HSE06 adds to the blank is taken from a blank with eight. No cell was tested for whether bonds still join the silica to the hafnia.", "check_against_measurements": "At this dose the method failed its check. With La, Al and Y, mean shifts from the blank were 0.37 V off, where predicting no shift gives 0.29, though the three came out in the measured order. From the stack with no layer, which wasn't the check's zero, they were 0.20 V off. The measured values were interpolated or scaled from other doses, and the other elements and quantities are unchecked at this one. No measured shift was compared for Ra. No measured shift was compared for Zr.", "limits": "There is no silicon channel, gate metal or fixed charge, and the layer was put at the interface by hand. The potentials have no explicit long-range electrostatics. PET-MAD's energies favour large dipoles more than r²SCAN's do, so it probably exaggerates differences between layers. The slab's free faces can set its gap. The melt's height is fixed by an assumed volume for each oxide, which the added thickness mostly repeats.", "note": "This is one small glass. Its step scatters from glass to glass by 0.6 to 1.2 V, depending on the layer, so only the mean of many is a prediction. A state's shares are as the DFT code divides it among the atoms, and another division would give other shares.", "zero_of_the_shifts": "The blank only adds HfO₂ to HfO₂, which should shift nothing, yet its vacuum step lies 0.41 ± 0.05 V from that of the stack with no layer, for an unknown cause. So the zero of these shifts is unsure by about that much, and those from the blank were mostly more negative than the measured ones.", "threshold_shift_of_all_cells_V": {"mean": -0.946, "standard_error": 0.072, "cells": 127, "mean_from_the_stack_with_no_layer": -0.534}, "r2SCAN": {"vacuum_step_hafnia_less_silica_eV": 0.411, "slab_gap_eV": 3.129, "highest_filled_state_shares": {"O": 0.94, "Si": 0.0, "Hf": 0.01, "Ra": 0.03, "Zr": 0.02}, "lowest_empty_state_shares": {"O": 0.72, "Si": 0.18, "Hf": 0.0, "Ra": 0.09, "Zr": 0.0}, "threshold_shift_V": -0.504, "largest_force_left_eV_per_angstrom": 0.097, "dopants": {"Ra": {"effective_coordination_number": 5.44, "oxygen_bond_angstrom": 2.73, "share_of_its_oxygens_on_Si": 0.11, "share_of_its_oxygens_on_Hf": 0.56}, "Zr": {"effective_coordination_number": 5.59, "oxygen_bond_angstrom": 2.118, "share_of_its_oxygens_on_Si": 0.08, "share_of_its_oxygens_on_Hf": 0.56}}, "Si_O_Si_bridges": 47, "oxygens_on_one_Si": 2, "O_O_bonds": 0}, "HSE06_on_that_structure": {"vacuum_step_hafnia_less_silica_eV": 0.335, "slab_gap_eV": 4.006}, "structure_from_the_learned_potentials": {"cell_angstrom": [10.5, 10.5, 31.0], "elements": "O O O O Si O O Si O O O Si O O Si O O Si O O O O O O O O O O Si O Si O Si O O Si O Si O O O O Si O Si O O Si O O Si Si Si O O Si O O O O O Si Si O Si Si O Si Si Si O O O O O O O O O O O Hf Hf O Hf Hf O O O O O O O O O O O O O Hf O Hf O Hf O O O Hf O O O O Hf O O O O O Hf O Hf O Hf Hf Hf Hf Hf Hf Hf Hf O O O Hf Hf O O Hf O O O Hf O Hf Ra Zr O Ra Ra Zr O O Ra O Ra O O O O O O Zr O Ra O O Zr O O Zr O O Zr O", "tags": "101111010100111100110011010010011000100010010101010101110000000101001001112111112221212111222121222222121211122211112212112111112122122222221112111111111111111111111111111111", "positions_angstrom": [[1.103, 1.909, 9.799], [8.316, 8.392, 5.327], [4.746, 3.952, 11.636], [1.232, 0.302, 11.868], [1.202, 1.885, 11.41], [8.698, 4.677, 12.154], [6.318, 6.711, 5.148], [4.164, 2.375, 11.679], [1.421, 1.264, 5.402], [6.67, 0.448, 10.233], [6.534, 1.057, 5.827], [5.37, 5.598, 5.84], [4.711, 9.281, 10.179], [4.429, 5.052, 9.372], [8.912, 8.716, 11.238], [10.422, 2.649, 12.022], [9.181, 1.003, 5.468], [1.27, 0.757, 8.699], [4.644, 1.839, 13.085], [8.666, 10.162, 11.879], [0.269, 9.429, 5.603], [5.67, 9.144, 5.635], [8.297, 7.39, 12.03], [3.287, 7.385, 9.094], [2.613, 5.385, 7.443], [6.663, 5.603, 10.87], [7.86, 4.992, 8.005], [8.038, 2.604, 7.185], [5.066, 5.311, 10.816], [3.978, 0.631, 5.603], [2.709, 4.539, 6.059], [9.158, 6.15, 9.982], [3.804, 7.997, 10.508], [3.137, 3.019, 6.356], [5.168, 0.045, 7.9], [8.206, 8.943, 8.227], [1.314, 9.813, 9.432], [0.126, 0.5, 5.986], [1.202, 4.577, 5.467], [2.591, 0.856, 7.772], [2.535, 2.66, 11.841], [9.595, 8.329, 7.649], [6.825, 8.054, 5.91], [9.734, 3.241, 18.225], [2.78, 1.459, 6.271], [4.346, 1.461, 10.296], [8.992, 4.563, 5.665], [8.181, 5.942, 11.257], [10.44, 6.802, 5.675], [7.862, 2.154, 11.76], [10.389, 5.257, 6.148], [1.295, 9.428, 10.98], [3.793, 6.082, 8.284], [0.016, 8.5, 11.33], [9.228, 3.614, 9.838], [7.301, 0.596, 11.744], [3.939, 5.173, 5.171], [8.042, 10.459, 7.662], [7.034, 8.044, 7.539], [0.086, 0.824, 7.598], [4.993, 6.322, 7.241], [9.786, 8.22, 6.033], [7.77, 4.099, 6.655], [8.215, 8.74, 9.805], [9.235, 4.966, 8.874], [5.2, 0.218, 9.562], [6.305, 4.276, 5.996], [5.329, 0.082, 6.278], [9.028, 3.224, 11.414], [7.97, 1.132, 6.55], [10.423, 5.112, 7.782], [2.557, 8.527, 11.417], [3.65, 6.908, 18.428], [10.364, 3.615, 22.131], [5.878, 7.185, 25.797], [9.809, 5.486, 20.106], [2.495, 2.247, 20.926], [7.298, 3.872, 21.537], [8.801, 8.316, 15.719], [2.998, 10.466, 14.664], [8.64, 1.933, 24.035], [1.92, 8.93, 25.424], [4.507, 0.182, 24.324], [4.132, 3.972, 18.352], [9.754, 3.683, 24.324], [6.194, 5.576, 21.736], [5.919, 5.428, 23.841], [7.205, 5.845, 19.808], [1.997, 7.08, 21.74], [9.971, 7.152, 22.14], [8.32, 7.179, 25.85], [3.068, 0.181, 25.848], [3.392, 5.432, 24.036], [2.003, 0.071, 21.982], [0.627, 7.183, 25.796], [6.22, 7.503, 17.32], [5.878, 3.681, 25.799], [0.67, 8.929, 23.839], [3.068, 3.681, 25.852], [1.92, 5.431, 25.424], [8.319, 0.18, 25.848], [7.172, 8.93, 25.425], [7.293, 0.244, 21.891], [1.921, 1.929, 25.424], [4.793, 3.69, 22.127], [0.669, 5.432, 23.837], [10.439, 1.342, 20.011], [0.903, 8.852, 21.762], [4.754, 7.266, 22.166], [3.391, 1.932, 24.035], [8.642, 8.93, 24.035], [8.64, 5.432, 24.034], [8.751, 0.144, 20.395], [4.92, 1.828, 20.119], [4.711, 9.092, 20.233], [4.752, 0.253, 22.182], [8.319, 3.683, 25.851], [5.918, 1.923, 23.842], [8.654, 7.304, 20.317], [0.668, 1.922, 23.84], [3.752, 3.679, 20.306], [9.944, 0.167, 22.202], [7.171, 1.929, 25.426], [6.115, 9.062, 21.7], [3.336, 0.275, 20.464], [3.584, 7.379, 20.434], [0.773, 1.78, 21.785], [0.648, 5.463, 21.672], [4.506, 3.682, 24.328], [6.238, 1.998, 21.694], [3.068, 7.181, 25.849], [5.919, 8.929, 23.841], [2.241, 8.943, 20.12], [9.757, 0.182, 24.322], [7.171, 5.431, 25.426], [3.391, 8.931, 24.034], [0.628, 3.683, 25.793], [4.506, 7.183, 24.325], [5.878, 0.182, 25.797], [0.627, 0.181, 25.796], [4.527, 1.656, 15.891], [4.067, 7.725, 16.466], [7.279, 7.304, 21.898], [9.757, 7.182, 24.322], [3.636, 3.752, 14.797], [0.226, 1.471, 17.997], [2.075, 4.847, 20.35], [0.872, 8.458, 17.994], [0.857, 8.925, 14.41], [2.779, 0.716, 16.565], [7.74, 1.965, 20.063], [4.775, 5.563, 20.269], [6.954, 6.91, 14.618], [4.876, 8.427, 14.7], [1.384, 4.891, 17.778], [6.998, 4.099, 18.039], [0.759, 0.051, 16.51], [8.944, 7.488, 18.316], [2.208, 7.242, 15.937], [6.556, 10.156, 16.012], [10.03, 8.93, 20.297], [7.827, 8.875, 17.301], [4.461, 6.752, 11.362], [6.27, 1.594, 17.785], [8.948, 0.102, 18.177], [1.666, 2.573, 16.746], [5.55, 5.56, 18.178], [6.408, 0.01, 12.922], [2.249, 0.797, 18.679], [5.123, 10.488, 14.567], [3.711, 9.542, 17.192], [4.889, 5.667, 16.173], [8.319, 3.985, 19.584], [7.439, 9.061, 19.961]]}, "structure_after_r2SCAN": {"cell_angstrom": [10.5, 10.5, 31.0], "elements": "O O O O Si O O Si O O O Si O O Si O O Si O O O O O O O O O O Si O Si O Si O O Si O Si O O O O Si O Si O O Si O O Si Si Si O O Si O O O O O Si Si O Si Si O Si Si Si O O O O O O O O O O O Hf Hf O Hf Hf O O O O O O O O O O O O O Hf O Hf O Hf O O O Hf O O O O Hf O O O O O Hf O Hf O Hf Hf Hf Hf Hf Hf Hf Hf O O O Hf Hf O O Hf O O O Hf O Hf Ra Zr O Ra Ra Zr O O Ra O Ra O O O O O O Zr O Ra O O Zr O O Zr O O Zr O", "tags": "101111010100111100110011010010011000100010010101010101110000000101001001112111112221212111222121222222121211122211112212112111112122122222221112111111111111111111111111111111", "positions_angstrom": [[1.073, 1.937, 9.748], [8.316, 8.392, 5.327], [4.728, 4.109, 11.637], [1.287, 0.36, 11.789], [1.219, 1.95, 11.365], [8.713, 4.707, 12.131], [6.318, 6.711, 5.148], [4.137, 2.548, 11.566], [1.421, 1.264, 5.402], [6.614, 0.48, 10.289], [6.534, 1.057, 5.827], [5.37, 5.598, 5.84], [4.585, 9.414, 10.164], [4.44, 5.075, 9.359], [8.879, 8.758, 11.246], [10.408, 2.646, 11.994], [9.181, 1.003, 5.468], [1.27, 0.757, 8.699], [4.717, 1.909, 12.853], [8.606, 10.193, 11.89], [0.269, 9.429, 5.603], [5.67, 9.144, 5.635], [8.266, 7.427, 12.018], [3.308, 7.417, 9.044], [2.613, 5.385, 7.443], [6.706, 5.638, 10.774], [7.86, 4.992, 8.005], [8.038, 2.604, 7.185], [5.111, 5.405, 10.782], [3.978, 0.631, 5.603], [2.709, 4.539, 6.059], [9.178, 6.166, 9.961], [3.779, 8.067, 10.467], [3.137, 3.019, 6.356], [5.168, 0.045, 7.9], [8.206, 8.943, 8.227], [1.298, 9.813, 9.416], [0.126, 0.5, 5.986], [1.202, 4.577, 5.467], [2.591, 0.856, 7.772], [2.52, 2.806, 11.704], [9.595, 8.329, 7.649], [6.825, 8.054, 5.91], [9.432, 4.353, 18.081], [2.78, 1.459, 6.271], [4.335, 1.642, 10.15], [8.992, 4.563, 5.665], [8.202, 5.977, 11.253], [10.44, 6.802, 5.675], [7.839, 2.196, 11.764], [10.389, 5.257, 6.148], [1.284, 9.444, 10.979], [3.793, 6.082, 8.284], [-0.021, 8.574, 11.349], [9.222, 3.619, 9.823], [7.223, 0.651, 11.832], [3.939, 5.173, 5.171], [8.042, 10.459, 7.662], [7.034, 8.044, 7.539], [0.086, 0.824, 7.598], [4.993, 6.322, 7.241], [9.786, 8.22, 6.033], [7.77, 4.099, 6.655], [8.205, 8.769, 9.797], [9.235, 4.966, 8.874], [5.166, 0.32, 9.569], [6.305, 4.276, 5.996], [5.329, 0.082, 6.278], [9.008, 3.246, 11.415], [7.97, 1.132, 6.55], [10.423, 5.112, 7.782], [2.506, 8.485, 11.37], [3.25, 8.005, 18.331], [10.112, 4.738, 22.015], [5.63, 8.312, 25.669], [9.587, 6.577, 19.999], [2.167, 3.368, 20.665], [7.035, 4.961, 21.443], [8.552, 9.38, 15.683], [2.526, 11.475, 14.491], [8.393, 3.06, 23.906], [1.673, 10.057, 25.295], [4.259, 1.309, 24.196], [3.864, 5.05, 18.214], [9.507, 4.81, 24.196], [5.941, 6.676, 21.608], [5.671, 6.555, 23.713], [6.987, 6.92, 19.732], [1.715, 8.224, 21.688], [9.705, 8.27, 22.026], [8.072, 8.306, 25.721], [2.821, 1.308, 25.72], [3.144, 6.559, 23.908], [1.734, 1.227, 21.848], [0.38, 8.31, 25.667], [5.952, 8.491, 17.27], [5.63, 4.808, 25.671], [0.423, 10.056, 23.71], [2.821, 4.808, 25.723], [1.672, 6.558, 25.295], [8.072, 1.308, 25.719], [6.925, 10.057, 25.296], [7.014, 1.339, 21.744], [1.673, 3.056, 25.295], [4.52, 4.805, 21.992], [0.421, 6.559, 23.709], [10.14, 2.474, 19.872], [0.628, 9.996, 21.64], [4.483, 8.358, 22.044], [3.144, 3.06, 23.907], [8.395, 10.058, 23.906], [8.392, 6.559, 23.905], [8.46, 1.255, 20.234], [4.635, 2.919, 19.986], [4.417, 10.162, 20.106], [4.478, 1.36, 22.048], [8.072, 4.81, 25.723], [5.671, 3.05, 23.713], [8.403, 8.397, 20.218], [0.42, 3.049, 23.711], [3.494, 4.783, 20.154], [9.675, 1.308, 22.073], [6.924, 3.056, 25.297], [5.833, 10.155, 21.554], [3.052, 1.367, 20.319], [3.267, 8.436, 20.34], [0.494, 2.904, 21.635], [0.399, 6.586, 21.561], [4.258, 4.809, 24.199], [5.964, 3.094, 21.542], [2.821, 8.308, 25.721], [5.672, 10.056, 23.713], [1.968, 10.04, 20.052], [9.509, 1.309, 24.194], [6.924, 6.558, 25.297], [3.144, 10.058, 23.906], [0.381, 4.81, 25.665], [4.259, 8.31, 24.196], [5.631, 1.309, 25.669], [0.38, 1.308, 25.667], [4.185, 2.637, 15.672], [3.632, 8.627, 16.349], [7.009, 8.416, 21.796], [9.509, 8.309, 24.194], [3.265, 4.862, 14.889], [-0.064, 2.601, 17.839], [1.895, 6.056, 20.305], [0.579, 9.659, 17.918], [0.318, 9.98, 14.387], [2.418, 1.776, 16.346], [7.43, 3.069, 19.922], [4.547, 6.674, 20.116], [6.65, 8.096, 14.471], [4.383, 9.242, 14.543], [1.008, 6.088, 17.727], [6.739, 5.191, 17.933], [0.364, 1.247, 16.319], [8.713, 8.546, 18.243], [1.794, 8.119, 15.852], [6.229, 11.05, 15.954], [9.748, 10.049, 20.194], [7.523, 9.899, 17.25], [4.532, 6.864, 11.289], [5.958, 2.682, 17.607], [8.637, 1.184, 18.072], [1.394, 3.678, 16.629], [5.319, 6.634, 18.065], [6.401, 0.081, 13.046], [1.942, 1.754, 18.489], [4.702, 11.236, 14.599], [3.501, 10.591, 16.795], [4.569, 6.711, 16.074], [8.062, 5.07, 19.469], [7.155, 10.137, 19.831]]}, "run_times": ["melt and quench of 2 cells with the learned potential PET-MAD, 64 runs (174 atoms): 2,303 to 6,166 s each on 4 vCPUs (AMD EPYC, Intel Xeon).", "r²SCAN relaxation, 127 runs (174 atoms): 258 to 2,136 s each on 16 vCPUs (AMD EPYC, Intel Xeon).", "HSE06 single point, 4 runs (174 atoms): 678 to 1,135 s each on 16 vCPUs (AMD EPYC)."]}